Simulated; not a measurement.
{"formula": "CoRuF6", "space_group": "R-3", "property": "altermagnetism and spin splitting", "method": {"name": "r²SCAN+U (U = 2.3 eV on Co)", "program": "dft", "known_error": "Its classing of a given order agreed with a second analysis for all 137 antiferromagnets in our tests, so it is as sure as the calculated order and structure."}, "notes": ["These values belong to the calculated collinear order, which may well not be the real one, and another order would have others.", "The remaining notes are on the crystal's structure and ground state.", "r²SCAN+U can choose the wrong magnetic order, or give one to a crystal that really has none."], "caution": "The crystal's structure or ground state is in some doubt; see the notes after the results.", "structure": {"cell": {"a": 5.019, "c": 13.707}, "sites": [["Co", "3a", 0, 0, 0], ["Ru", "3b", 0, 0, 0.5], ["F", "18f", 0.0125, 0.3645, 0.2487]], "relaxed_in": "r²SCAN+U (U = 2.3 eV on Co)", "starting_structure": "a calculated one, made by putting other elements into a structure from the Materials Project or the Crystallography Open Database and relaxing it with the learned potential PET-OMat"}, "values": {"is_altermagnet": false, "largest_spin_moment_within_a_sphere_μB": 2.62}, "ground_state": {"method": "r²SCAN+U", "program": "dft", "energy_above_hull_meV_per_atom": 0, "magnetic_order": "antiferromagnetic"}, "notes_on_the_results": {"notes": ["In the calculated order, spins are opposed in 2/3 of the Co–Ru pairs at 3.69 Å and in 2/3 of the Co–Co pairs at 5.02 Å. The real crystal's pattern can be another.", "It isn't an altermagnet, since a translation takes one spin's atoms to the other's, which makes the two spins' bands the same at every k-point. None of the orders that were searched is one.", "The remaining notes are on the crystal's structure and ground state.", "In its magnetic order, a distortion strains the crystal by up to 0.5% and shifts atoms by up to 0.03 Å, which is averaged out in the structure that is given.", "The crystal has moments on Ru, which has no U, and in our tests on such compounds the gap in r²SCAN+U was typically a third of HSE06's.", "The ground state leaves out spin–orbit coupling, which is strong on Ru, and can change or remove the moments, and with them the order and any gap."]}}